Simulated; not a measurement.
{"formula": "Lu5Sn3", "space_group": "P6_3/mcm", "property": "relaxed structure and ground state", "method": {"name": "vdW-DF3-opt2", "program": "VASP 6.6.1", "in_general": "The crystal is relaxed with density functional theory in VASP, a plane-wave PAW code, using vdW-DF3-opt2, a nonlocal van der Waals functional, with spin. DFT starts from a learned potential's guess (PET-MAD or PET-OMat) where that lies near the starting structure, and from the starting structure too where the guess goes far. A few collinear magnetic orders are tried wherever a moment survives, and the relaxation keeps the starting symmetry unless such an order lowers it. All this is at 0 K, for perfectly ordered crystals, without zero-point energy, spin–orbit coupling or a Hubbard U. VASP gives the energies, forces and stresses, and our own optimiser moves the atoms and the cell, with the stress corrected for the finite cutoff."}, "values": {"volume_Å3_per_atom": 25.79, "density_g_per_cm3": 9.91, "formation_energy_eV_per_atom": -0.672, "band_gap_eV": 0.0, "magnetic_order": "none"}, "structure": {"cell": {"a": 8.687, "c": 6.314}, "sites": [["Lu", "4d", "1/3", "2/3", 0], ["Lu", "6g", 0.2361, 0, 0.25], ["Sn", "6g", 0.6047, 0, 0.25]], "relaxed_in": "vdW-DF3-opt2", "starting_structure": "a calculated one from the Materials Project", "before_relaxation": {"space_group": "P6_3/mcm", "cell": {"a": 8.708, "c": 6.368}, "sites": [["Lu", "4d", "1/3", "2/3", 0], ["Lu", "6g", 0.2373, 0, 0.25], ["Sn", "6g", 0.6054, 0, 0.25]]}}, "notes_on_the_results": {"notes": ["Relaxed Lu₅Sn₃: space group P6_3/mcm, 16 atoms in the primitive cell, 25.79 Å³ per atom, 9.91 g/cm³", "Neighbours: Lu1 has 6 Sn at 3.10 Å and 8 Lu (2 at 3.16 and 6 at 3.75 Å). Lu2 has 5 Sn (2 at 2.99, 1 at 3.20 and 2 at 3.45 Å) and 10 Lu (2 at 3.55, 4 at 3.75 and 4 at 3.76 Å). Sn has 9 Lu at 2.99 to 3.45 Å and 2 Sn at 3.64 Å.", "Formation energy: −0.672 eV per atom, from hcp Lu (space group P6_3/mmc) and white Sn (space group I4_1/amd; vdW-DF3-opt2 puts this form 13 meV per atom lower than grey Sn).", "Magnetism: no moments. No lower state came from starting with parallel spins.", "Band gap (vdW-DF3-opt2): none, so it is a metal. The density of states at the Fermi level, averaged over about 0.1 eV, is 0.55 per eV per atom."]}, "run_times": {"this_calculation": ["VASP, vdW-DF3-opt2 single point, 4 runs (16 atoms): from 2.4 min (3×3×3 k-mesh, spin-polarised, light settings) to 4.3 min (80 k-points, spin-polarised, light settings) on 32 vCPUs, summing to 14 min.", "The learned potential PET-OMat, finite-difference Hessian to precondition DFT's relaxation (16 atoms): 7 s on 4 vCPUs (AMD EPYC).", "VASP, vdW-DF3-opt2 relaxation (16 atoms, 80 k-points, 5 steps): 11 min on 32 vCPUs (Intel Xeon).", "VASP, vdW-DF3-opt2 single point with band energies (16 atoms, 175 k-points, bands at 47 k-points): 9.0 min on 32 vCPUs (Intel Xeon).", "Together these used 18 vCPU-hours."]}}